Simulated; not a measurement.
{"property": "core-level binding energies and their shifts (XPS)", "surface": "α-cristobalite SiO₂(101) with 2.4 OSiMe₃ and 2.4 OH per nm²", "species": "SnCl4 (tin tetrachloride), adsorbed whole. Its Sn is bonded to 1 O of the surface. It accepts 1 hydrogen bond.", "structure_from": "r²SCAN+rVV10 in our DFT code relaxed it, after a search with a learned potential. It's the lowest structure found in which the adsorbate stays whole, and its reactions, which may lead lower, weren't searched for. In that functional it lies at -0.61 eV from the clean slab and the free adsorbate.", "series": ["Core levels after adsorption of the compounds MCl4 on α-cristobalite SiO₂(101) with 2.4 OSiMe₃ and 2.4 OH per nm², changing the central atom M", "Core levels after adsorption of SnCl4 on the metals, nitrides and oxides that meet in selective deposition, changing the surface"], "slab": "The slab was cut from the bulk crystal, with two sheets of tetrahedra. Its lowest layers are held at the bulk's places, and their cut bonds are capped with H. Its top was annealed with the learned potential PET-MAD-S 1.6, and r²SCAN+rVV10 then chose among several forms. SiMe₃ took the place of H in half of the silanols. Here its cell has 64 O, 36 Si, 48 H, 12 C, Sn and 4 Cl in all, on 1.63 nm², which makes 0.61 of the added species per nm². The groups are crowded, and this is one of several ways to place them.", "definition": "A binding energy is the energy that takes one electron out of that atom's core shell, with the other electrons relaxed and the nuclei held, as in the main line of an X-ray photoelectron spectrum (XPS). It counts from the clean face's vacuum level, with the substrate's own lines held where they are on the clean face, as spectra are aligned in practice. A measured spectrum counts from the sample's Fermi level, and so lies several eV lower, so it's the distances between the lines here, the substrate's included, that compare with one. A shift is this line less the other, so that a positive one is a higher binding energy. Its initial-state part is the change in the depth of the shell's Kohn–Sham level without a hole, and its final-state part is the rest, which is negative where the hole is better screened. Satellites, multiplets and vibrations are left out.", "method": "Plane-wave PAW DFT in VASP 6.6.1, in r²SCAN, HSE06 and PBEsol, all on that one structure, with a cutoff of 450 eV, real-space projectors, Gaussian smearing of 0.05 eV, the Γ point, and the Coulomb kernel cut off across the vacuum. The PAW files are O, Si_GW, H, C, Sn_d and Cl_GW. Each energy is the difference of two self-consistent total energies, with and without the hole (ΔSCF). The hole is spherical and has no spin, and the rest of the core is frozen. The runs have no spin. The electron leaves the slab. Our own classical correction turns the thin slab, with a hole in every cell, into a thick solid with one hole. It treats the hole as a charge in a layered dielectric (after Komsa and Pasquarello, Phys. Rev. Lett. 110, 095505, 2013), whose permittivity is the slab's own answer to a field in r²SCAN. With a hole the bands' fillings are held, with few or no empty bands, so VASP's warnings of too few bands and of their order are expected. The energy is minimised until a step gains under 3 meV, or for at most 16 steps (twice, if those still gain over 30), in PBEsol from the ground state's orbitals, and then in each other functional from the last one's. That aims at the state which grows out of the ground state, though where the hole pulls an empty level down, electrons can drift into it. Charges are Bader's, from critic2, and count the hole's own. They're only a rough guide to a shift, since a hole makes its atom's basin swell, and the border between two atoms of one element moves easily. So a species' gain of Bader electrons overstates what the hole draws from the slab, most of all where its atom is bonded to the surface. A bond here is a distance within about 0.4 Å of the sum of two covalent radii.", "scale": "The calculation gives only differences, so each functional is made to match one measured line of each element, which no shift depends on: Sn 3d5/2 at 484.9 eV from the Fermi level in white tin (as given by the X-Ray Data Booklet), with HSE06 made to match r²SCAN on SnMe4 gas instead; Cl 2p3/2 at 207.39 eV in HCl gas (as given by Beach, 1985); O 1s at 539.9 eV in H2O gas (as given by Ozaki et al., 2016); Si 2p3/2 at 107.1 eV in SiH4 gas (our estimate from the 107.3 eV that Ozaki et al., 2016 give for Si 2p, which we take for the doublet's centre). ", "known_errors": "Our lab check was on OH, water and small molecules on oxides, half of them on TiO₂. r²SCAN missed 14 measured shifts between two lines of one element in one sample by 0.30 eV on average, or 11% of their mean size (HSE06 by 0.31 eV and PBEsol by 0.29 eV), and by 1.1 at most, and had the right sign in 14 of the 14 of 0.2 eV or more. It missed 4 distances between lines of unlike elements by 0.34 eV on average, or 0.16% (HSE06 by 0.26 eV and PBEsol by 0.53 eV), and by 0.5 at most. That met our own marks. It had no case like this one, with such a species on this sort of substrate, so these values' errors may be larger. The scale of Sn is set in a metallic crystal, and carries over to other materials less well. On such scales r²SCAN's binding energies of gases were off from measurements by -0.1 to +0.1 eV for Sn, -1.2 to -0.3 eV for Ti, -1.1 to -0.3 eV for Cr, +0.3 to +0.4 eV for Fe and +0.2 to +0.9 eV for Co (at most 0.3%), and no other element was tested. A distance between such a line and another element's has that error too, and shifts between like compounds should be surer. On the molecules by which we chose the PAW files, r²SCAN's shifts differed on average from those of all-electron PySCF, whose whole core relaxes, by 0.03 eV for Sn (1%; 5 molecules; 0.17 eV in the final-state part alone), 0.09 eV for Cl (3%; 7 molecules; 0.03 eV in the final-state part alone), 0.03 eV for O (2%; 8 molecules; 0.05 eV in the final-state part alone) and 0.18 eV for Si (7%; 6 molecules; 0.11 eV in the final-state part alone). In tests on a few insulators and semiconductors, a line moved by 0.03 eV on average and 0.16 at most with the holes twice as far apart, at the same coverage (21 holes, in PBEsol); by 0.03 eV on average and 0.10 at most with a thicker slab (9 holes, in PBEsol); by 0.01 eV on average and 0.08 at most with a finer k-mesh (15 holes, in PBEsol); by 0.03 eV on average and 0.13 at most with a cutoff of 600 eV and exact projectors (9 holes, in r²SCAN). Between our thin slabs of one compound, the distance of the substrate's own lines from each other varies by up to about 0.4 eV (0.7 in SrTiO₃). No shift of a surface species from a free molecule was checked against measurements, and such a one also has the error of the face's vacuum level. The lines are for this coverage, and include the field of the species in the other cells. In three PBEsol tests outside metals, a quarter of the coverage moved a line by 0.14 to 0.37 eV, or 14 to 27% of the species' change to the vacuum level. A line also depends on its structure: bonds 0.02 Å shorter moved one molecule's Hf 4f by 0.22 eV.", "substrate": {"about": "Its own lines are of a hole on one atom near the clean slab's middle, which is only 7 Å under its outermost atoms, moved by their initial-state shifts to the mean of that element's atoms there.", "binding_energy_eV": {"Si 2p3/2": {"r²SCAN": 107.84, "HSE06": 107.87, "PBEsol": 107.58}, "O 1s": {"r²SCAN": 537.27, "HSE06": 537.23, "PBEsol": 537.22}}, "electronic_permittivity_in_the_slab's_middle_in_r²SCAN": 2.2, "change_of_the_vacuum_level_from_the_clean_face's_in_r²SCAN_eV": 0.52}, "lines": [{"line": "Sn 3d5/2", "atom": "Sn1", "which_is": "Sn in SnCl4, bonded to 4 Cl, and to O of the surface", "atoms_like_it_with_itself": 1, "bond_lengths_ang": {"Cl": [2.31, 2.33, 2.33, 2.34], "surface O": [2.4]}, "height_over_the_clean_face's_outermost_heavy_atom_ang": -1.2, "doubt": "Its energy was slow to settle, probably as electrons drifted into a level that the hole pulls down. So every functional's value may include some or all of that transfer, and a measured line may be split, or lie higher. ", "binding_energy_eV": {"r²SCAN": 493.25, "HSE06": 493.33, "PBEsol": 492.89}, "shifts": [{"from": "free SnCl4's Sn bonded to 4 Cl", "eV": {"r²SCAN": -1.75, "HSE06": -1.73, "PBEsol": -1.83}, "initial-state_part_in_r²SCAN_eV": -0.82, "final-state_part_in_r²SCAN_eV": -0.93}], "in_r²SCAN": {"bader_charge_without_and_with_the_hole_e": [2.09, 2.25], "species'_gain_of_bader_electrons_with_the_hole": 0.19, "correction_for_the_hole's_images_already_included_eV": 2.18}}, {"line": "Cl 2p3/2", "atom": "Cl2", "which_is": "Cl in SnCl4, bonded to Sn", "atoms_like_it_with_itself": 1, "bond_lengths_ang": {"Sn": [2.34]}, "height_over_the_clean_face's_outermost_heavy_atom_ang": 1.1, "binding_energy_eV": {"r²SCAN": 204.06, "HSE06": 204.05, "PBEsol": 204.04}, "shifts": [{"from": "free SnCl4's Cl bonded to Sn", "eV": {"r²SCAN": -2.22, "HSE06": -2.24, "PBEsol": -2.23}, "initial-state_part_in_r²SCAN_eV": -1.39, "final-state_part_in_r²SCAN_eV": -0.83}], "in_r²SCAN": {"bader_charge_without_and_with_the_hole_e": [-0.55, 0.11], "species'_gain_of_bader_electrons_with_the_hole": 0.1, "correction_for_the_hole's_images_already_included_eV": 2.29}}, {"line": "Cl 2p3/2", "atom": "Cl3", "which_is": "Cl in SnCl4, bonded to Sn", "atoms_like_it_with_itself": 3, "bond_lengths_ang": {"Sn": [2.33]}, "height_over_the_clean_face's_outermost_heavy_atom_ang": -1.1, "binding_energy_eV": {"r²SCAN": 204.45, "HSE06": 204.45, "PBEsol": 204.4}, "shifts": [{"from": "free SnCl4's Cl bonded to Sn", "eV": {"r²SCAN": -1.83, "HSE06": -1.83, "PBEsol": -1.86}, "initial-state_part_in_r²SCAN_eV": -0.87, "final-state_part_in_r²SCAN_eV": -0.96}], "in_r²SCAN": {"bader_charge_without_and_with_the_hole_e": [-0.51, 0.11], "species'_gain_of_bader_electrons_with_the_hole": 0.13, "range_of_the_like_atoms'_initial-state_shifts_from_this_one_eV": [-0.05, 0.01], "correction_for_the_hole's_images_already_included_eV": 2.18}}, {"line": "O 1s", "atom": "O4", "which_is": "surface O bonded to H and Si, and to Sn of the species", "atoms_like_it_with_itself": 1, "bond_lengths_ang": {"H": [0.97], "Si": [1.67], "species Sn": [2.4]}, "height_over_the_clean_face's_outermost_heavy_atom_ang": -3.3, "binding_energy_eV": {"r²SCAN": 538.46, "HSE06": 538.42, "PBEsol": 538.31}, "shifts": [{"from": "the substrate's own line", "eV": {"r²SCAN": 1.19, "HSE06": 1.19, "PBEsol": 1.08}, "initial-state_part_in_r²SCAN_eV": 1.28, "final-state_part_in_r²SCAN_eV": -0.09}], "in_r²SCAN": {"bader_charge_without_and_with_the_hole_e": [-1.47, null], "correction_for_the_hole's_images_already_included_eV": 2.09}}], "agreement_of_the_functionals": {"shifts_whose_sign_they_agree_on": 4, "shifts_whose_sign_they_disagree_on": 0, "their_mean_span": "0.07 eV, or 4% of the shifts' mean size"}, "clean_face's_top_atoms'_binding_energies_in_r²SCAN_eV": ["O bonded to H and Si, 3.3 Å deep: 537.76", "O bonded to 2 Si, 2.7 Å deep: 536.72"], "structure": {"about": "In Å, with z along the outward normal. The atoms with lines are numbered, and the rest of the species and the slab's nearest atoms follow.", "cell_ang": [[12.857, 0.0, 0.0], [-2.052, 12.692, 0.0], [0.0, 0.0, 23.0]], "atoms": ["Sn1 0.00 0.00 0.00", "Cl2 -0.32 -0.58 2.24", "Cl3 -0.98 2.11 0.11", "O4 0.45 0.93 -2.16", "Cl -1.29 -1.53 -1.15", "Cl 2.24 -0.63 -0.12", "H 0.09 1.83 -2.11", "Si 0.55 0.28 -3.70", "H 3.64 -1.56 -1.98", "O 1.31 -1.12 -3.53", "O 1.40 1.30 -4.60", "O -0.91 0.06 -4.32", "H 2.12 2.02 0.68", "H -3.06 -1.22 1.02", "H -0.21 -3.34 0.89", "H 5.18 -0.55 -0.34", "H -3.51 -3.39 -0.27", "O -3.27 -0.41 -3.26", "H 0.40 4.53 1.54", "H -3.84 1.16 -1.07", "H 1.94 3.35 -0.49", "H 4.47 0.95 1.67", "O 0.93 3.74 -3.80", "O 4.26 -2.27 -2.21", "O -2.12 -3.56 -3.67", "O -2.38 2.07 -3.56", "O 0.43 -3.60 -3.19", "O -1.22 -4.91 -1.56", "Si 2.02 2.80 -4.56", "H -1.07 5.39 1.10"]}, "run_times": ["the ground state of a slab in VASP, in PBEsol and then r²SCAN and then HSE06, with its answer to a field (165 atoms): 1,230 s on 16 vCPUs (AMD EPYC).", "a core hole of a slab in VASP, in PBEsol and then r²SCAN and then HSE06, 4 runs (165 atoms): 909 to 1,511 s each on 16 vCPUs (AMD EPYC)."]}